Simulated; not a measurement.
{"formula": "Ag3Au2Zn8", "space_group": "R-3m", "property": "orbital make-up of the electronic states", "method": {"name": "r²SCAN, with Löwdin's projections of the states", "program": "our DFT code", "known_error": "In our tests on 61 crystals, our DFT code and VASP agreed within 0.05 eV on a centre and 1 point on a share nine times in ten, but another choice of orbitals often changes a share by 10 to 60% of itself, and typically moves a centre by 0.1 eV, or by 0.3 for an early metal's d and 0.7 for a metal's p."}, "notes": ["Our DFT code projects the states on free atoms' orbitals, made orthogonal by Löwdin's method, and our own script averages over energy, so counts and shares are approximate.", "A shell's centre is the mean energy of the middle 80% of its filled states, over all its element's atoms, and its marks are the means around their 10% and 90% points. Its count includes its share of the bonds, so a formally empty shell has one too.", "In our tests against measurement (in arXiv:1505.05245 and arXiv:2007.11150), r²SCAN put the d states of Zn and Cd 1.6 to 3.2 eV too high.", "Energies are from the Fermi level, and states are counted down to −12 eV, or −17 for Zn 3d. A shell may have gaps between its marks, so its centre is a mean and needn't be a level. Weight in a distant band can pull a mark far out, and the centre too.", "Densities of states are of both spins, and are converged to about 5%, except beside narrow peaks and in dips. Those at the Fermi level are averaged over about 0.1 eV, so beside a steep edge they take in its tail.", "These states are calculated without spin–orbit coupling, which would split Au 5d."], "caution": "Some of these results are doubtful; see the notes after them.", "structure": {"cell": {"a": 4.991, "c": 28.927}, "sites": [["Ag", "3a", 0, 0, 0], ["Ag", "6c", 0, 0, 0.1835], ["Au", "6c", 0, 0, 0.3605], ["Zn", "6c", 0, 0, 0.2747], ["Zn", "18h", 0.1656, 0.8344, 0.1038]], "relaxed_in": "r²SCAN", "starting_structure": "a calculated one from the Alexandria database"}, "values": {"filled_shells": {"Ag 4d": {"electrons_per_atom": 9.9, "centre_eV": -5.09, "lower_mark_eV": -6.5, "upper_mark_eV": -3.8}, "Au 5d": {"electrons_per_atom": 9.8, "centre_eV": -4.85, "lower_mark_eV": -6.5, "upper_mark_eV": -3.5}, "Zn 3d": {"electrons_per_atom": 10.0, "centre_eV": -7.88, "lower_mark_eV": -8.6, "upper_mark_eV": -7.1}}, "states_at_the_fermi_level_per_eV_per_atom": 0.25, "mean_states_per_eV_per_atom_in_ranges_from_the_fermi_level": {"−1.5 to 0 eV": 0.27, "−0.3 to 0 eV": 0.23, "0 to 0.3 eV": 0.24, "0 to 1.5 eV": 0.22}, "shares_at_the_fermi_level_percent": {"Au 5d": 3, "Ag 4d": 3, "Zn 3d": 1, "the rest": 92}, "states_at_the_fermi_level_per_eV_per_atom_of_its_element": {"Ag 4d": 0.035, "Au 5d": 0.054, "Zn 3d": 0.005}}, "ground_state": {"method": "r²SCAN", "program": "our DFT code", "energy_above_hull_meV_per_atom": 89, "magnetic_order": "none"}, "notes_on_the_results": {"notes": ["Within 1.5 eV of the Fermi level the density of states, per eV and atom and averaged over about 0.1 eV, is highest (0.32) at −0.85 eV. Within 1.5 eV of the Fermi level it is lowest (0.14) at +0.50 eV.", "The rest of the states lies in shells that aren't named, such as most elements' outer s, or in no orbital, as between the atoms. At the Fermi level it is so large that the named shells are a poor description. Most metals' empty p shells aren't projected on, so their neighbours' counts and shares take in part of that weight."]}, "run_times": {"this_property": ["Our DFT code, r²SCAN single point with density of states (13 atoms, 8×8×8 k-mesh, 15×15×15 k-mesh for the density of states): 54 s on 16 vCPUs (Intel Xeon)."]}}